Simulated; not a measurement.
{"formula": "YbAm2NbO6", "space_group": "P2_1/c", "property": "orbital make-up of the electronic states", "method": {"name": "r²SCAN, with Löwdin's projections of the states", "program": "our DFT code", "known_error": "In our tests on 61 crystals, our DFT code and VASP agreed within 0.05 eV on a centre and 1 point on a share nine times in ten, but another choice of orbitals often changes a share by 10 to 60% of itself, and typically moves a centre by 0.1 eV, or by 0.3 for an early metal's d and 0.7 for a metal's p."}, "notes": ["Our DFT code projects the states on free atoms' orbitals, made orthogonal by Löwdin's method, and our own script averages over energy, so counts and shares are approximate.", "A shell's centre is the mean energy of the middle 80% of its filled states, over all its element's atoms, and its marks are the means around their 10% and 90% points. Its count includes its share of the bonds, so a formally empty shell has one too.", "What a shell has below the lowest energy that is counted, as in the 2s bands of N, O and F, is left out, so its count can be short.", "Energies are from the valence-band top, and states are counted down to −12 eV. A shell may have gaps between its marks, so its centre is a mean and needn't be a level. Weight in a distant band can pull a mark far out, and the centre too.", "In reality the 5f states of Am are much changed by spin–orbit coupling and by correlation, which are left out, so their figures are only a rough guide.", "The shares of the highest filled and the lowest empty state are means over any states that are degenerate with them. Those within 0.3 eV can differ, since a flatter band nearby can outweigh that state.", "The rest of the states lies in shells that aren't named, such as most elements' outer s, or in no orbital, as between the atoms. Most metals' empty p shells aren't projected on, so their neighbours' counts and shares take in part of that weight.", "The d shells of Yb and Am are wide enough to take in part of the neighbours' states, so their weight in the filled states can be too high.", "These states are calculated without spin–orbit coupling, which would split Yb 4f.", "The remaining notes are on the crystal's structure and ground state.", "One compound that might be among its lowest competing phases, Yb₅Am₁₁O₂₄ (structure by analogy, space group P1, with 40 atoms in its primitive cell), went uncalculated, so the energy above the hull may be too low.", "Nearly all the compounds of Am from which the hull is built are copies of like elements' compounds, so a missing competing phase is likelier than usual.", "r²SCAN binds trivalent Yb too weakly, by about 0.6 eV for each Yb atom beyond its usual error, and divalent YbCl₂ by 0.4, in our tests against measurement. It also puts Yb's filled 4f levels too high, which narrows the gap of a compound of divalent Yb or closes it.", "A partly filled 5f shell has several states in r²SCAN, and a calculation can end in one that is up to 0.1 eV per atom above the lowest, with another gap and another ranking of the magnetic orders. In our tests against measurement, r²SCAN bound trivalent americium too weakly, by about 0.8 eV for each Am atom, and tetravalent by 0.4. So it can make americium divalent where it really isn't.", "The ground state's moments on americium are the spins alone, without the orbital moments that spin–orbit coupling brings. In trivalent americium, the usual kind, the orbital moment cancels the spin, so americium may really have no moment.", "r²SCAN puts the filled 5f levels of americium too high and the empty ones too low, so the real gap may be much wider than r²SCAN's, as it was by 1.5 to 2 eV in our tests of three dioxides.", "r²SCAN can choose the wrong magnetic order, or give one to a crystal that really has none."], "structure": {"cell": {"a": 5.722, "b": 5.901, "c": 9.962, "beta": 124.86}, "sites": [["Yb", "2a", 0, 0, 0], ["Am", "4e", 0.2655, 0.0536, 0.7482], ["Nb", "2d", 0.5, 0, 0.5], ["O", "4e", 0.1607, 0.0345, 0.266], ["O", "4e", 0.2723, 0.6915, 0.0531], ["O", "4e", 0.3731, 0.2205, 0.0597]], "relaxed_in": "r²SCAN", "starting_structure": "a guess, made by putting other elements into another crystal's structure, with its cell estimated from like compounds, by learned potentials and a fit to DFT's volumes"}, "values": {"filled_shells": {"Yb 5d": {"electrons_per_atom": 1.0, "centre_eV": -5.51, "lower_mark_eV": -7.0, "upper_mark_eV": -3.1}, "Yb 4f": {"electrons_per_atom": 13.4, "centre_eV": -1.13, "lower_mark_eV": -1.6, "upper_mark_eV": -0.6}, "Am 6d": {"electrons_per_atom": 1.0, "centre_eV": -5.42, "lower_mark_eV": -6.9, "upper_mark_eV": -2.8}, "Am 5f": {"electrons_per_atom": 6.7, "centre_eV": -0.31, "lower_mark_eV": -1.1, "upper_mark_eV": -0.1}, "Nb 4d": {"electrons_per_atom": 2.6, "centre_eV": -6.35, "lower_mark_eV": -7.1, "upper_mark_eV": -2.6}, "O 2p": {"electrons_per_atom": 4.8, "centre_eV": -5.1, "lower_mark_eV": -6.8, "upper_mark_eV": -3.9}}, "shares_within_0.3_eV_of_the_valence_band_top_percent": {"Am 5f": 87, "Yb 4f": 6, "O 2p": 3, "Nb 4d": 2, "Am 6d": 1, "the rest": 1}, "shares_within_0.3_eV_of_the_conduction_band_bottom_percent": {"Yb 4f": 49, "Am 5f": 43, "O 2p": 5, "Nb 4d": 2, "the rest": 1}, "shares_of_the_highest_filled_state_percent": {"Am 5f": 89, "O 2p": 5, "Nb 4d": 2, "Am 6d": 2, "Yb 4f": 1, "Yb 5d": 1, "the rest": 1}, "shares_of_the_lowest_empty_state_percent": {"Yb 4f": 65, "Am 5f": 28, "O 2p": 4, "Nb 4d": 1, "the rest": 1}}, "ground_state": {"method": "r²SCAN", "program": "our DFT code", "energy_above_hull_meV_per_atom": 0, "magnetic_order": "antiferromagnetic"}, "run_times": {"this_property": ["Our DFT code, r²SCAN single point with density of states (40 atoms, 45 k-points, 360-point k-mesh for the density of states, spin-polarised): 15 min on 16 vCPUs (Intel Xeon)."]}}